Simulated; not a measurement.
{"formula": "Sr3AlSi3", "space_group": "C2/m", "property": "orbital make-up of the electronic states", "method": {"name": "r²SCAN, with Löwdin's projections of the states", "program": "our DFT code", "known_error": "In our tests on 61 crystals, our DFT code and VASP agreed within 0.05 eV on a centre and 1 point on a share nine times in ten, but another choice of orbitals often changes a share by 10 to 60% of itself, and typically moves a centre by 0.1 eV, or by 0.3 for an early metal's d and 0.7 for a metal's p."}, "notes": ["Our DFT code projects the states on free atoms' orbitals, made orthogonal by Löwdin's method, and our own script averages over energy, so counts and shares are approximate.", "A shell's centre is the mean energy of the middle 80% of its filled states, over all its element's atoms, and its marks are the means around their 10% and 90% points. Its count includes its share of the bonds, so a formally empty shell has one too.", "Energies are from the Fermi level, and states are counted down to −17 eV. A shell may have gaps between its marks, so its centre is a mean and needn't be a level. Weight in a distant band can pull a mark far out, and the centre too.", "Densities of states are of both spins, and are converged to about 5%, except beside narrow peaks and in dips. Those at the Fermi level are averaged over about 0.1 eV, so beside a steep edge they take in its tail.", "The rest of the states lies in shells that aren't named, such as most elements' outer s, or in no orbital, as between the atoms. Most metals' empty p shells aren't projected on, so their neighbours' counts and shares take in part of that weight.", "The empty d shell of Sr is projected on for the shares, and not for the counts.", "The d shell of Sr is wide enough to take in part of the neighbours' states, so its weight at the Fermi level can be too high."], "values": {"filled_shells": {"Al 3p": {"electrons_per_atom": 2.3, "centre_eV": -3.83, "lower_mark_eV": -8.4, "upper_mark_eV": -1.3}, "Si 3p": {"electrons_per_atom": 3.6, "centre_eV": -2.43, "lower_mark_eV": -5.4, "upper_mark_eV": -0.9}}, "states_at_the_fermi_level_per_eV_per_atom": 0.24, "mean_states_per_eV_per_atom_in_ranges_from_the_fermi_level": {"−1.5 to 0 eV": 0.37, "−0.3 to 0 eV": 0.19, "0 to 0.3 eV": 0.32, "0 to 1.5 eV": 0.53}, "shares_at_the_fermi_level_percent": {"Sr 4d": 55, "Si 3p": 21, "Al 3p": 8, "the rest": 16}, "states_at_the_fermi_level_per_eV_per_atom_of_its_element": {"Sr 4d": 0.31, "Al 3p": 0.14, "Si 3p": 0.12}}, "structure": {"cell": {"a": 11.766, "b": 4.626, "c": 14.385, "beta": 110.37}, "sites": [["Sr", "4i", 0.0198, 0, 0.3842], ["Sr", "4i", 0.1056, 0, 0.9233], ["Sr", "4i", 0.2345, 0, 0.2249], ["Al", "4i", 0.2773, 0, 0.6046], ["Si", "4i", 0.3288, 0, 0.4483], ["Si", "4i", 0.4073, 0, 0.9247], ["Si", "4i", 0.4638, 0, 0.774]], "relaxed_in": "r²SCAN", "starting_structure": "a calculated one from the Alexandria database"}, "ground_state": {"method": "r²SCAN", "program": "our DFT code", "energy_above_hull_meV_per_atom": 47, "magnetic_order": "none"}, "notes_on_the_results": {"notes": ["Within 1.5 eV of the Fermi level the density of states, per eV and atom and averaged over about 0.1 eV, is highest (0.78) at +1.30 eV. Within 1.5 eV of the Fermi level it is lowest (0.16) at −0.15 eV."]}, "run_times": {"this_property": ["Our DFT code, r²SCAN single point with density of states, 2 runs (14 atoms, 9×9×9 k-mesh, 16×16×16 k-mesh for the density of states): 2.6 min each on 16 vCPUs (AMD EPYC).", "Of these, the runs added for the analysis of the shells (methods run: r²SCAN) used 42 vCPU-minutes.", "Of these, the runs added for the analysis of the Fermi level (methods run: r²SCAN) used 42 vCPU-minutes.", "A calculation may also rest on runs that weren't added for it."]}}